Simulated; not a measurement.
{"material": "amorphous La₂Hf₂O₇", "defect": "Si in place of Hf", "method": "These results are calculated by density functional theory, in the hybrid HSE06 unless a key names another functional. The film is modelled by 6 periodic cells, with no surface, which were chosen from 8 for a low energy and a wide gap. First the learned potential PET-MAD-S 1.6 quenched them from the melt at about 80 K/ps, with springs to keep hot anions from pairing. r²SCAN then aged each by keeping whichever of over 100 local disturbances lowered it, and r²SCAN+rVV10 relaxed it to zero stress. Plain r²SCAN then relaxed its atoms once more. Each site is a random Hf atom of a cell. The film only relaxes about the defect, and isn't melted or annealed with it, so an impurity that was there during growth may be bonded otherwise. Our plane-wave PAW DFT code relaxed each charge at fixed volume and spin, first in r²SCAN (500 eV) from distorted starts and from the neighbouring charges' structures, and then in HSE06 (450 eV) from the best of those, at Γ. Spin–orbit coupling and zero-point motion are left out. Charged cells have Kumagai and Oba's correction, and vertical levels that of Gake et al., both in our own code, with the film's dielectric constants from perturbation theory in r²SCAN, at Γ in one to three of its cells.", "known_error": "In our tests, mostly on vacancies, H and main-group guests in oxides and nitrides, a site's thermodynamic level in HSE06 moved by 0.05 eV in VASP at the same structures (root mean square), by 0.2 in a cell four times as large, and by 0.2 with 60% more starts, which moved a mean of six sites by 0.1. Most hardly moved, and a few by 1 eV or more. Those starts moved HSE06's vertical levels by 0.4 eV, and formation energies in both HSE06 and r²SCAN by 0.2, apart from two sites in Si₃N₄. Where we compared them, HSE06's gaps of such cells lay from about 1.5 eV under measured ones (SiO₂ and AlN) to about 1 over (Nb₂O₅), so whether a level near an edge is in a real film's gap isn't settled.", "check_against_measurements": "In HSE06, eleven vertical levels in amorphous oxides were 0.9 eV from measured absorption, photoemission and detrapping energies (root mean square), which misses our bar of 0.6, though an absorption also has the attraction that these leave out. The error in a change was 1.2 eV, against 2.1 for predicting none. HSE06's thermodynamic levels in two silicate glasses failed against redox potentials in melts: under 80% of pairs were in order, and changes were worse than predicting none. A melt compensates each charge and these cells don't, and the errors follow the defect's charge, by about 1 eV for each unit.", "definitions": "A level is the Fermi level at which two relaxed charges are equal in energy, whatever barrier lies between them. A vertical level keeps the atoms of its first charge, and has no attraction between electron and hole. Each method's edges are its own highest filled and lowest empty levels of the same cell with nothing added. They can be tail states, and they and the film's own traps can lie on the miscoordinated atoms that a fast quench leaves. U is the level at which a charge gains an electron less that at which it loses one. It is given only at sites where every carrier is on or beside the defect, and the spin on the Si changes in both steps with no bond between anions made or broken, so its mean needn't be the difference of the mean levels. A carrier counts as spread if under about half of it lies in a sphere of 15 atoms' volume. So small a cell can't hold a shallow, hydrogen-like state. A state with no unpaired electron is spin-restricted. Each method has its own state of each charge, which is the lowest that it found, except that one with a spread carrier has to be 0.7 eV lower to count, and one with a carrier trapped elsewhere 0.5 eV. Charges that weren't tried can be lower, as the film itself can trap further carriers. A bond is any contact within 0.45 Å of the covalent radii's sum that no third atom bridges at over 80°. Formation energies have the Fermi level at the method's own valence edge, and exchange atoms with Si and hcp Hf. They leave out what the glass itself gained, where undoing the defect shows a gain. If the Si held all the change, its formal valence would be the charge plus 4. An atom's spin or share is that in its Voronoi cell.", "charges_tried": ["+1", "0", "−1", "−2"], "site": "3 of 6", "place_angstrom": [2.46, 3.64, 7.59], "bonds_of_the_Hf_that_was_there_in_r2scan": "O at 2.02, O at 2.04, O at 2.04, O at 2.07, O at 2.10, O at 2.20 Å", "the_host_cells_atoms_by_number_of_bonds_in_r2scan": {"Hf": {"5": 3, "6": 16, "7": 1}, "La": {"5": 1, "6": 3, "7": 7, "8": 8, "9": 1}, "O": {"3": 20, "4": 47, "5": 3}}, "structure_before_relaxing_made_from_the_r2scan_host": {"lattice_angstrom": [[11.878, 0.213, 0.035], [0.215, 11.761, 0.107], [0.031, 0.102, 11.601]], "positions_angstrom": {"Hf1": [8.32, 0.22, 1.72], "Hf2": [8.9, 5.42, 9.93], "Hf3": [9.6, 3.2, 1.26], "Hf4": [8.86, 8.99, 3.37], "Hf5": [3.09, 10.81, 6.84], "Hf6": [11.25, 7.83, 5.2], "Hf7": [8.63, 0.11, 5.78], "Hf8": [8.34, 3.37, 7.38], "Hf9": [8.2, 1.29, 10.08], "Hf10": [3.01, 11.13, 1.53], "Hf11": [10.87, 5.51, 7.36], "Hf12": [6.69, 7.65, 9.82], "Hf13": [4.72, 1.98, 1.8], "Hf14": [6.96, 2.97, 3.93], "Hf15": [0.87, 2.73, 1.65], "Hf16": [12.36, 8.85, 8.2], "Hf17": [5.81, 8.55, 2.03], "Hf18": [3.46, 4.99, 1.31], "Hf19": [4.3, 4.86, 4.51], "La20": [11.92, 11.23, 11.11], "La21": [5.7, 1.19, 7.35], "La22": [5.98, 11.13, 4.28], "La23": [7.05, 5.65, 1.49], "La24": [11.6, 6.52, 1.8], "La25": [3.09, 8.28, 11.35], "La26": [5.18, 4.05, 9.68], "La27": [0.02, 12.08, 7.2], "La28": [9.1, 9.24, 11.42], "La29": [11.3, 2.83, 9.51], "La30": [7.27, 6.34, 5.54], "La31": [2.79, 1.07, 9.82], "La32": [2.66, 8.25, 4.17], "La33": [1.42, 5.57, 10.1], "La34": [-1.32, 3.19, 4.52], "La35": [8.71, 8.99, 7.62], "La36": [4.11, 7.35, 7.68], "La37": [5.72, 10.82, 10.55], "La38": [2.62, 1.7, 4.64], "La39": [11.44, -0.19, 3.33], "O40": [7.03, 1.4, 5.2], "O41": [1.76, 3.27, 9.64], "O42": [10.84, 7.6, 7.4], "O43": [2.39, 10.52, -0.37], "O44": [8.33, 1.93, 0.34], "O45": [7.36, 10.03, 2.22], "O46": [9.73, 1.57, 2.54], "O47": [10.02, 0.65, 9.77], "O48": [0.94, 5.0, 7.61], "O49": [10.21, 10.87, 1.39], "O50": [0.65, 0.71, 9.46], "O51": [1.02, 7.27, 0.22], "O52": [3.57, 5.73, 11.05], "O53": [6.6, 7.38, 7.77], "O54": [8.24, 3.83, 5.38], "O55": [6.61, 1.35, 2.47], "O56": [8.28, 1.33, 7.6], "O57": [9.63, 7.95, 1.83], "O58": [4.84, 8.41, 9.79], "O59": [9.13, 5.0, 0.32], "O60": [3.68, 9.11, 6.22], "O61": [1.93, 9.9, 2.62], "O62": [4.82, 9.22, 3.61], "O63": [3.64, 5.18, 8.39], "O64": [3.09, 3.83, 5.69], "O65": [1.45, 10.37, 8.0], "O66": [6.83, 5.65, 10.36], "O67": [10.8, 9.4, 4.0], "O68": [7.43, 9.58, 9.54], "O69": [8.7, 3.3, 9.53], "O70": [5.19, 3.88, 1.0], "O71": [4.59, 9.8, 0.91], "O72": [10.36, 1.11, 5.24], "O73": [10.9, 5.29, 9.55], "O74": [10.77, 5.75, 5.37], "O75": [11.31, 2.68, 0.22], "O76": [8.23, 3.85, 2.61], "O77": [10.13, 10.65, 6.89], "O78": [1.21, 0.68, 1.27], "O79": [7.32, 10.61, 6.35], "O80": [3.87, 0.41, 2.86], "O81": [4.89, 2.86, 3.86], "O82": [4.78, 6.4, 5.62], "O83": [0.61, 7.05, 3.71], "O84": [8.97, 8.03, 5.23], "O85": [11.13, 9.45, 9.7], "O86": [3.12, 5.68, 3.22], "O87": [3.99, 2.48, 8.36], "O88": [1.44, 4.62, 0.89], "O89": [6.41, 3.6, 7.66], "O90": [7.94, 11.42, 11.49], "O91": [1.64, 11.42, 5.45], "O92": [8.78, 5.41, 7.77], "O93": [8.81, 7.41, 9.81], "O94": [6.26, 4.95, 3.9], "O95": [1.96, 7.69, 9.03], "O96": [2.93, 2.95, 2.04], "O97": [4.73, 6.87, 1.54], "O98": [4.23, 11.32, 8.5], "O99": [11.12, 4.16, 2.37], "O100": [0.59, 2.06, 3.55], "O101": [10.52, 3.43, 7.15], "O102": [0.98, 8.34, 6.09], "O103": [6.22, 1.19, 9.64], "O104": [4.39, 12.73, 11.95], "O105": [6.98, 8.09, 11.87], "O106": [1.58, 1.91, 6.97], "O107": [7.24, 7.52, 3.21], "O108": [8.74, 11.14, 3.92], "O109": [4.19, 0.26, 5.72], "Si110": [2.46, 3.64, 7.59]}}, "gap_in_hse06_ev": 5.34, "gap_in_r2scan_ev": 4.25, "levels": [{"charges": "+1/0", "above_valence_edge_in_hse06_ev": 0.68, "below_conduction_edge_in_hse06_ev": 4.66, "above_valence_edge_in_r2scan_ev": 0.07, "notes_on_hse06": ["Here the spin changes on the atoms beside the Si, and hardly on the Si itself."]}, {"charges": "0/−1", "above_valence_edge_in_hse06_ev": 4.42, "below_conduction_edge_in_hse06_ev": 0.93, "above_valence_edge_in_r2scan_ev": 3.64, "notes_on_hse06": ["Here a carrier lies mainly on the film's atoms beyond the defect's first neighbours at charge −1, in a trap that the film has anyway or that the defect made."]}, {"charges": "−1/−2", "above_valence_edge_in_hse06_ev": 4.87, "below_conduction_edge_in_hse06_ev": 0.47, "above_valence_edge_in_r2scan_ev": 4.24, "notes_on_hse06": ["Here a carrier lies mainly on the film's atoms beyond the defect's first neighbours at charge −1, in a trap that the film has anyway or that the defect made."]}], "vertical_levels": [{"from_charge": "+1", "to_charge": "0", "above_valence_edge_in_hse06_ev": 2.82, "below_conduction_edge_in_hse06_ev": 2.52}, {"from_charge": "−2", "to_charge": "−1", "above_valence_edge_in_hse06_ev": 1.75, "below_conduction_edge_in_hse06_ev": 3.59}], "states_in_hse06": [{"charge": "+1", "unpaired_electrons": 1, "carriers": "on or beside the defect", "lowest_of_the_charges_tried_at_fermi_levels": "below 0.68 eV", "formation_energy_in_r2scan_ev": 2.27, "correction_included_in_hse06_ev": -0.11, "bonds_of_the_added_Si": "O at 1.67, O at 1.71, O at 1.72, O at 1.73, O at 1.80 Å", "atoms_with_most_spin": [{"atom": "O106", "spin": 0.81, "from_the_added_atom_angstrom": 1.8, "bonds": "Si at 1.80, La at 2.81, La at 2.91, La at 3.16 Å"}, {"atom": "O48", "spin": 0.13, "from_the_added_atom_angstrom": 1.7, "bonds": "Si at 1.73, Hf at 2.11, La at 2.61, La at 3.12 Å"}], "other_minima": [{"uncorrected_energy_over_this_in_hse06_ev": -0.43, "unpaired_electrons": 1, "carriers": "some trapped elsewhere in the film"}, {"uncorrected_energy_over_this_in_hse06_ev": -0.25, "unpaired_electrons": 1, "carriers": "some trapped elsewhere in the film"}], "unpaired_electrons_tried_in_either_method": [1], "starts": {"HSE06": 4, "r²SCAN": 13}, "largest_force_ev_per_angstrom": 0.032, "relaxed_positions_of_atoms_that_moved_over_0.15_angstrom": {"Hf5": [3.11, 10.87, 6.99], "Hf11": [10.99, 5.37, 7.37], "Hf15": [0.92, 2.77, 1.37], "La21": [5.59, 1.36, 7.36], "La27": [-0.1, 12.03, 7.31], "La31": [2.74, 1.21, 10.09], "La39": [11.27, -0.2, 3.3], "O41": [1.56, 3.12, 10.7], "O46": [9.55, 1.63, 2.64], "O48": [1.09, 4.56, 7.76], "O52": [3.66, 5.61, 11.02], "O61": [1.87, 10.07, 2.77], "O63": [3.44, 5.07, 8.28], "O64": [3.13, 3.86, 5.92], "O74": [11.0, 5.63, 5.4], "O75": [11.13, 2.42, 0.29], "O78": [1.42, 0.74, 0.96], "O79": [7.37, 10.47, 6.23], "O87": [3.61, 2.65, 8.31], "O88": [1.48, 4.78, 1.05], "O91": [1.7, 11.77, 5.8], "O98": [4.22, 11.46, 8.6], "O100": [0.62, 1.96, 3.34], "O103": [6.17, 1.35, 9.64], "O104": [4.52, 12.65, 12.01], "O106": [1.47, 2.43, 7.16], "Si110": [2.61, 3.79, 7.51]}}, {"charge": "0", "unpaired_electrons": 0, "lowest_of_the_charges_tried_at_fermi_levels": "above 0.68 eV and below 4.42 eV", "formation_energy_in_r2scan_ev": 2.34, "bonds_of_the_added_Si": "O at 1.60, O at 1.64, O at 1.65, O at 1.65 Å", "unpaired_electrons_tried_in_either_method": [0], "starts": {"HSE06": 1, "r²SCAN": 12}, "largest_force_ev_per_angstrom": 0.026, "relaxed_positions_of_atoms_that_moved_over_0.15_angstrom": {"Hf5": [3.05, 10.93, 7.11], "Hf11": [11.02, 5.54, 7.42], "Hf15": [0.93, 2.79, 1.36], "Hf16": [12.39, 8.56, 8.19], "Hf19": [4.31, 4.8, 4.71], "La27": [-0.23, 11.89, 7.41], "La31": [2.76, 1.25, 10.16], "La34": [-1.18, 3.14, 4.53], "La39": [11.23, -0.16, 3.24], "O41": [1.59, 3.11, 10.85], "O42": [10.63, 7.66, 7.26], "O46": [9.55, 1.61, 2.64], "O48": [0.8, 6.27, 7.93], "O50": [0.8, 0.72, 9.32], "O52": [3.68, 5.56, 11.02], "O60": [3.58, 9.23, 6.31], "O61": [1.87, 10.13, 2.87], "O64": [3.11, 3.71, 6.01], "O65": [1.32, 10.21, 7.95], "O74": [11.02, 5.68, 5.41], "O75": [11.13, 2.45, 0.3], "O78": [1.44, 0.75, 1.0], "O86": [3.22, 5.59, 3.36], "O87": [3.76, 2.59, 8.35], "O88": [1.51, 4.81, 1.12], "O91": [1.72, 12.13, 6.13], "O94": [6.24, 4.92, 4.1], "O95": [2.23, 7.88, 9.17], "O98": [4.22, 11.45, 8.67], "O100": [0.63, 1.95, 3.37], "O103": [6.23, 1.35, 9.65], "O104": [4.56, 12.64, 12.02], "O106": [1.32, 3.63, 8.05], "Si110": [2.86, 3.77, 7.64]}}, {"charge": "−1", "unpaired_electrons": 1, "carriers": "some trapped elsewhere in the film", "lowest_of_the_charges_tried_at_fermi_levels": "above 4.42 eV and below 4.87 eV", "formation_energy_in_r2scan_ev": 5.98, "correction_included_in_hse06_ev": 0.22, "bonds_of_the_added_Si": "O at 1.60, O at 1.64, O at 1.65, O at 1.65 Å", "atoms_with_most_spin": [{"atom": "La26", "spin": 0.29, "from_the_added_atom_angstrom": 3.2, "bonds": "O at 2.31, O at 2.42, O at 2.43, O at 2.52, O at 2.63, O at 3.05 Å"}, {"atom": "Hf12", "spin": 0.2, "from_the_added_atom_angstrom": 5.9, "bonds": "O at 2.02, O at 2.11, O at 2.11, O at 2.12, O at 2.13, O at 2.15 Å"}, {"atom": "La36", "spin": 0.13, "from_the_added_atom_angstrom": 3.9, "bonds": "O at 2.35, O at 2.36, O at 2.43, O at 2.45, O at 2.46, O at 2.56 Å"}], "other_minima": [{"uncorrected_energy_over_this_in_hse06_ev": 0.44, "unpaired_electrons": 1}, {"uncorrected_energy_over_this_in_hse06_ev": 0.59, "unpaired_electrons": 1}, {"uncorrected_energy_over_this_in_hse06_ev": 1.8, "unpaired_electrons": 1, "carriers": "on or beside the defect"}], "unpaired_electrons_tried_in_either_method": [1], "starts": {"HSE06": 4, "r²SCAN": 22}, "largest_force_ev_per_angstrom": 0.032, "relaxed_positions_of_atoms_that_moved_over_0.15_angstrom": {"Hf5": [3.04, 10.95, 7.12], "Hf11": [11.04, 5.52, 7.42], "Hf15": [0.93, 2.8, 1.36], "Hf16": [12.38, 8.58, 8.18], "Hf19": [4.32, 4.81, 4.72], "La20": [11.99, 11.16, 10.96], "La21": [5.64, 1.36, 7.37], "La26": [5.18, 4.35, 9.67], "La27": [-0.24, 11.93, 7.4], "La31": [2.79, 1.31, 10.17], "La34": [-1.18, 3.13, 4.53], "La39": [11.23, -0.16, 3.24], "O41": [1.57, 3.16, 10.83], "O42": [10.62, 7.66, 7.25], "O46": [9.55, 1.61, 2.64], "O48": [0.79, 6.3, 7.95], "O50": [0.82, 0.75, 9.33], "O54": [8.36, 3.74, 5.35], "O58": [4.91, 8.58, 9.79], "O60": [3.57, 9.25, 6.32], "O61": [1.87, 10.18, 2.88], "O63": [3.39, 5.16, 8.25], "O64": [3.06, 3.73, 5.98], "O65": [1.3, 10.24, 7.96], "O66": [6.94, 5.6, 10.49], "O74": [11.04, 5.67, 5.41], "O75": [11.13, 2.44, 0.31], "O78": [1.47, 0.79, 0.97], "O82": [4.77, 6.39, 5.77], "O84": [8.96, 7.91, 5.12], "O86": [3.22, 5.61, 3.39], "O87": [3.69, 2.65, 8.33], "O88": [1.49, 4.83, 1.14], "O91": [1.71, 12.15, 6.13], "O94": [6.25, 4.92, 4.11], "O95": [2.21, 7.92, 9.18], "O98": [4.18, 11.51, 8.67], "O100": [0.63, 1.94, 3.36], "O104": [4.57, 12.65, 12.03], "O106": [1.2, 3.66, 7.96], "Si110": [2.76, 3.8, 7.6]}}, {"charge": "−2", "unpaired_electrons": 0, "carriers": "on or beside the defect", "lowest_of_the_charges_tried_at_fermi_levels": "above 4.87 eV", "formation_energy_in_r2scan_ev": 10.22, "correction_included_in_hse06_ev": 0.55, "bonds_of_the_added_Si": "O at 1.66, O at 1.69, O at 1.72, La at 3.49 Å", "other_minima": [{"uncorrected_energy_over_this_in_hse06_ev": 0.01, "unpaired_electrons": 2, "carriers": "some trapped elsewhere in the film"}, {"uncorrected_energy_over_this_in_hse06_ev": 0.33, "unpaired_electrons": 0}], "unpaired_electrons_tried_in_either_method": [0, 2], "starts": {"HSE06": 3, "r²SCAN": 34}, "largest_force_ev_per_angstrom": 0.026, "relaxed_positions_of_atoms_that_moved_over_0.15_angstrom": {"Hf4": [8.96, 9.02, 3.25], "Hf5": [3.03, 10.94, 7.12], "Hf11": [11.2, 5.43, 7.46], "Hf12": [6.54, 7.57, 9.56], "Hf14": [6.96, 3.07, 4.06], "Hf15": [0.89, 2.78, 1.38], "Hf16": [12.3, 8.6, 8.21], "Hf19": [4.23, 4.79, 4.81], "La20": [11.99, 11.12, 10.97], "La21": [5.64, 1.34, 7.37], "La23": [7.04, 5.68, 1.26], "La26": [5.21, 4.25, 9.65], "La27": [-0.26, 11.96, 7.4], "La28": [9.01, 9.22, 11.27], "La29": [11.37, 2.84, 9.65], "La30": [6.57, 7.25, 5.24], "La31": [2.77, 1.3, 10.15], "La32": [2.65, 8.22, 4.33], "La34": [-1.12, 3.1, 4.58], "La36": [3.64, 7.33, 7.81], "La39": [11.26, -0.14, 3.21], "O40": [6.88, 1.34, 5.18], "O41": [1.54, 3.13, 10.85], "O42": [10.67, 7.59, 7.26], "O46": [9.55, 1.65, 2.64], "O48": [0.93, 6.35, 7.96], "O49": [10.25, 11.0, 1.31], "O50": [0.79, 0.73, 9.36], "O53": [6.77, 7.76, 7.47], "O54": [8.51, 3.45, 5.32], "O57": [9.69, 8.05, 1.66], "O58": [4.81, 8.61, 9.76], "O60": [3.56, 9.25, 6.34], "O61": [2.0, 10.14, 2.94], "O62": [5.19, 8.89, 3.86], "O63": [5.26, 6.18, 8.75], "O64": [3.01, 3.66, 6.02], "O65": [1.27, 10.24, 7.97], "O66": [6.98, 5.6, 10.49], "O71": [4.54, 9.8, 1.09], "O74": [11.16, 5.63, 5.47], "O75": [11.07, 2.51, 0.33], "O76": [7.92, 3.92, 2.54], "O78": [1.31, 0.71, 1.02], "O79": [7.36, 10.52, 6.08], "O82": [4.21, 6.6, 5.62], "O84": [9.0, 7.98, 5.01], "O85": [11.02, 9.38, 9.63], "O86": [3.23, 5.45, 3.34], "O87": [3.62, 2.69, 8.37], "O88": [1.44, 4.79, 1.15], "O91": [1.71, 12.15, 6.14], "O92": [9.04, 5.33, 7.82], "O94": [6.23, 4.95, 4.63], "O95": [2.01, 7.99, 9.39], "O98": [4.17, 11.53, 8.67], "O100": [0.66, 1.95, 3.37], "O101": [10.61, 3.31, 7.19], "O104": [4.53, 12.64, 12.03], "O105": [6.85, 8.13, 11.73], "O106": [1.12, 3.75, 7.95], "O107": [7.33, 7.45, 2.94], "O108": [8.86, 11.16, 3.81], "Si110": [2.74, 3.96, 7.69]}}]}